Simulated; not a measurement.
{"formula": "YHfF7", "space_group": "P2_1", "property": "band gap", "method": {"name": "HSE06, without phonons or spin–orbit coupling, but for the values that name the coupling", "program": "dft"}, "notes": ["The change that spin–orbit coupling makes to the gap is from HSE06 made self-consistent with it.", "Coordinates of k are in the reciprocal axes of the conventional cell."], "structure": {"cell": {"a": 6.021, "b": 5.748, "c": 8.196, "beta": 103.04}, "sites": [["Y", "2a", 0.153, 0, 0.1872], ["Hf", "2a", 0.3154, 0.9922, 0.7256], ["F", "2a", 0.04, 0.2955, 0.0186], ["F", "2a", 0.0686, 0.2299, 0.7086], ["F", "2a", 0.0999, 0.7222, 0.7089], ["F", "2a", 0.2662, -0.0019, 0.4767], ["F", "2a", 0.3629, 0.9898, 0.9748], ["F", "2a", 0.4395, 0.2535, 0.2655], ["F", "2a", 0.4337, 0.729, 0.2546]], "relaxed_in": "r²SCAN", "starting_structure": "a calculated one from the Materials Project"}, "values": {"band_gap_eV": 9.18, "gap_type": "indirect, but nearly direct", "valence_top_at": "zone-boundary point k = (0.5, 0, −0.5)", "conduction_bottom_at": "Γ", "least_direct_gap_eV": 9.19, "least_direct_gap_at": "Γ", "band_gap_with_spin_orbit_eV": 9.15, "least_direct_gap_with_spin_orbit_eV": 9.16}, "ground_state": {"method": "r²SCAN", "program": "dft", "energy_above_hull_meV_per_atom": 14, "band_gap_eV": 7.6, "band_gap_with_spin_orbit_eV": 7.55, "magnetic_order": "none"}, "notes_on_the_results": {"on_the_method": {"known_error": "In our tests on 19 halides to which it gave over 6 eV, HSE06 was 2 eV narrower than the measured gap on average."}}, "run_times": {"this_property": ["HSE06 single point with band energies, 2 runs (18 atoms): 18 s (18 k-points, bands at 7 k-points) and 24 s (12 k-points, bands at 1 k-point) on 16 vCPUs.", "HSE06+SOC single point with band energies (18 atoms, 12 k-points, bands at 1 k-point): 71 s on 16 vCPUs (AMD EPYC).", "Together these used 30 vCPU-minutes."]}}